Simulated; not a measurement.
{"formula": "ErFe2Ge2", "space_group": "I4/mmm", "property": "surface energy and work function", "of": {"face": "(1 0 3)", "termination": "Fe, with Ge at 0.24 Å beneath it as cut"}, "method": {"name": "r²SCAN on a slab", "program": "our DFT code", "known_error": "In our r²SCAN tests on four faces of Fe and Ni, work functions were 0.25 to 1.0 eV too low, and Fe's mean surface energy matched measurement; other magnets' are untested."}, "notes": ["The slab was started in the crystal's magnetic order, and no other was tried at the face.", "The surface stress is rough: in our test on one face of a metal, it went from 0.8 to 1.9 N/m with the mesh and the thickness.", "The moments are sizes, for each element's outermost atoms, however deep those lie. Each is within a sphere whose radius is about 0.4 of its atom's shortest bond, so a change in that bond at the face changes the value by that alone.", "The slab is bare and stoichiometric. A learned potential (PET-OMat) chose its cut and starting positions, from which r²SCAN relaxed it. A reconstruction may have been missed, and no other thickness was tried.", "The remaining notes are on the crystal's structure and ground state.", "Er is calculated as trivalent, with its 4f electrons held in the core, so their moment and levels are left out. Its PAW file is pslibrary's, regenerated with an added f projector that was set by agreement with VASP.", "r²SCAN can give a metal moments that are too large, or that the real one lacks, and can choose the wrong order."], "values": {"surface_energy_J_per_m2": 1.26, "work_function_eV": 4.12, "tensile_surface_stress_averaged_over_directions_N_per_m": 0.9, "outer_atoms_move_out_from_slab_middle_A": {"Fe": -0.46}, "moment_within_spheres_of_topmost_atoms_μB": {"Fe": 2.7}, "their_moment_within_spheres_in_the_crystal_μB": {"Fe": 2.75}}, "structure": {"cell": {"a": 3.887, "c": 10.851}, "sites": [["Er", "2a", 0, 0, 0], ["Fe", "4d", 0, 0.5, 0.25], ["Ge", "4e", 0, 0, 0.3867]], "relaxed_in": "r²SCAN", "starting_structure": "a calculated one from the Materials Project", "slab": {"atoms": 20, "thickness_A": 10.6, "surface_cell": {"a": 3.89, "b": 8.2, "gamma": 103.7}}}, "ground_state": {"method": "r²SCAN", "program": "our DFT code", "energy_above_hull_meV_per_atom": 0, "magnetic_order_without_4f_moments": "ferromagnetic"}, "notes_on_the_results": {"notes": ["The cut breaks 19.4 Er–Fe (3.34 Å), 12.9 Er–Ge (3.01 Å), 6.5 Fe–Fe (2.75 Å), 6.5 Fe–Ge (2.45 Å) and 3.2 Ge–Ge (2.46 Å) bonds per nm², for the two new faces together."]}, "run_times": {"this_property": ["The learned potential PET-OMat, first guess at the structure, which DFT may not use (5 atoms): 8 s on 4 vCPUs (Intel Xeon).", "The learned potential PET-OMat, screening and relaxations of candidate slabs, 3 runs (at most 96 atoms): from 22 s (1 face) to 92 s (12 faces) on 16 vCPUs, summing to 2.3 min.", "Our DFT code, r²SCAN relaxation in a fixed cell, 5 runs (spin-polarised, cell with vacuum): from 35 s (10 atoms, 100 k-points, 5 steps) to 2.4 min (20 atoms, 50 k-points, 5 steps) on 16 vCPUs, summing to 6.8 min.", "Our DFT code, r²SCAN single point, 7 runs (spin-polarised): from 25 s (5 atoms, 3,528 k-points) to 3.3 min (30 atoms, 70 k-points, cell with vacuum) on 16 vCPUs, summing to 8.9 min.", "Our DFT code, r²SCAN single point, 3 runs (spin-polarised): from 70 s (5 atoms, 2,352 k-points) to 2.2 min (5 atoms, 2,450 k-points) on 4 vCPUs (Intel Xeon), summing to 4.8 min.", "Together these used 5.1 vCPU-hours.", "These runs were for 5 cuts of its faces together."]}}